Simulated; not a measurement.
{"series": "dissociative adsorption, as the site changes (reaction: BH₃(g) → BH₂* + H*; crystal: Ge; face: (001)-2×1; cover of the other sites: none)", "what_changes": "the site", "about": "These values are gathered from the members' own records, and the series may have further members that aren't given here. A pair of members is compared in the methods that have both. The methods disagree on it if two put it in opposite orders, each by more than any stated margin, and it's otherwise too close to tell if one is within that margin. Signs are counted likewise. A percentage is null where the mean size is within the margin. Agreement between methods doesn't show that they're right.", "quantities": [{"quantity": "the barrier from the lowest earlier minimum on the surface to the saddle, in eV", "methods_and_checks": ["Plane-wave PAW DFT on slabs in the DFT code, with no zero-point terms. A learned potential proposed the structures, r²SCAN+rVV10 converged them, and any other method is a single point on those. This sort of step missed our check against measurements. Against 3 measured activation energies of hydrides' and HCl's sticking on Si(001) and Ge(001), with zero-point terms added and the lowest of our mechanisms for each, r²SCAN+rVV10 was off by 0.33 eV on average (98% of their mean size), and too low in each. On the same structures the error was 0.26 eV (77%) in HSE06-D3(BJ), 0.21 eV (62%) in rev-vdW-DF2, 0.19 eV (57%) in RPBE. An apparent activation energy of sticking is only a rough measure of the saddle's energy from the gas. RPBE has no dispersion term, so can put a state that dispersion binds, as it does a large adsorbed molecule, far too high. The methods' agreement is therefore also counted without it."], "members": [{"member": "at neighbouring atoms of two dimers in one row (bare Ge and bare Ge)", "note": "In its lowest product a fragment is also bonded to a further atom of the surface, and other members may have missed such a form.", "r²SCAN+rVV10": 0.71, "HSE06-D3(BJ)": 0.75, "rev-vdW-DF2": 0.64, "RPBE": 0.66}, {"member": "at the two atoms of one dimer (bare Ge and bare Ge)", "note": "Its own record lists a doubt. In its lowest product a fragment is also bonded to a further atom of the surface, and other members may have missed such a form.", "r²SCAN+rVV10": 0.13, "HSE06-D3(BJ)": 0.14, "rev-vdW-DF2": 0.18, "RPBE": 0.18}], "agreement": {"margin": 0.03, "all methods but RPBE": {"on_each_member's_sign": {"agree": 2, "disagree": 0}, "on_each_pair's_order": {"agree": 1, "disagree": 0}}, "all methods": {"on_each_member's_sign": {"agree": 2, "disagree": 0}, "on_each_pair's_order": {"agree": 1, "disagree": 0}}, "HSE06-D3(BJ) against r²SCAN+rVV10": {"on_each_member's_sign": {"agree": 2, "disagree": 0}, "on_each_pair's_order": {"agree": 1, "disagree": 0}, "mean_difference": 0.025, "mean_absolute_difference_as_percent_of_the_mean_size": 6.0, "mean_absolute_difference_in_changes_between_members_as_percent_of_their_mean_size": 5.2}, "rev-vdW-DF2 against r²SCAN+rVV10": {"on_each_member's_sign": {"agree": 2, "disagree": 0}, "on_each_pair's_order": {"agree": 1, "disagree": 0}, "mean_difference": -0.01, "mean_absolute_difference_as_percent_of_the_mean_size": 14.3, "mean_absolute_difference_in_changes_between_members_as_percent_of_their_mean_size": 20.7}, "RPBE against r²SCAN+rVV10": {"on_each_member's_sign": {"agree": 2, "disagree": 0}, "on_each_pair's_order": {"agree": 1, "disagree": 0}, "mean_difference": 0.0, "mean_absolute_difference_as_percent_of_the_mean_size": 11.9, "mean_absolute_difference_in_changes_between_members_as_percent_of_their_mean_size": 17.2}}}, {"quantity": "the largest rise on the whole way from the reactants to the products, any desorption included, in eV", "methods_and_checks": ["Plane-wave PAW DFT on slabs in the DFT code, with no zero-point terms. A learned potential proposed the structures, r²SCAN+rVV10 converged them, and any other method is a single point on those. This sort of step missed our check against measurements. Against 3 measured activation energies of hydrides' and HCl's sticking on Si(001) and Ge(001), with zero-point terms added and the lowest of our mechanisms for each, r²SCAN+rVV10 was off by 0.33 eV on average (98% of their mean size), and too low in each. On the same structures the error was 0.26 eV (77%) in HSE06-D3(BJ), 0.21 eV (62%) in rev-vdW-DF2, 0.19 eV (57%) in RPBE. An apparent activation energy of sticking is only a rough measure of the saddle's energy from the gas. RPBE has no dispersion term, so can put a state that dispersion binds, as it does a large adsorbed molecule, far too high. The methods' agreement is therefore also counted without it."], "members": [{"member": "at neighbouring atoms of two dimers in one row (bare Ge and bare Ge)", "note": "In its lowest product a fragment is also bonded to a further atom of the surface, and other members may have missed such a form.", "r²SCAN+rVV10": 0.71, "HSE06-D3(BJ)": 0.75, "rev-vdW-DF2": 0.64, "RPBE": 0.66}, {"member": "at the two atoms of one dimer (bare Ge and bare Ge)", "note": "Its own record lists a doubt. In its lowest product a fragment is also bonded to a further atom of the surface, and other members may have missed such a form.", "r²SCAN+rVV10": 0.13, "HSE06-D3(BJ)": 0.14, "rev-vdW-DF2": 0.18, "RPBE": 0.18}], "agreement": {"margin": 0.03, "all methods but RPBE": {"on_each_member's_sign": {"agree": 2, "disagree": 0}, "on_each_pair's_order": {"agree": 1, "disagree": 0}}, "all methods": {"on_each_member's_sign": {"agree": 2, "disagree": 0}, "on_each_pair's_order": {"agree": 1, "disagree": 0}}, "HSE06-D3(BJ) against r²SCAN+rVV10": {"on_each_member's_sign": {"agree": 2, "disagree": 0}, "on_each_pair's_order": {"agree": 1, "disagree": 0}, "mean_difference": 0.025, "mean_absolute_difference_as_percent_of_the_mean_size": 6.0, "mean_absolute_difference_in_changes_between_members_as_percent_of_their_mean_size": 5.2}, "rev-vdW-DF2 against r²SCAN+rVV10": {"on_each_member's_sign": {"agree": 2, "disagree": 0}, "on_each_pair's_order": {"agree": 1, "disagree": 0}, "mean_difference": -0.01, "mean_absolute_difference_as_percent_of_the_mean_size": 14.3, "mean_absolute_difference_in_changes_between_members_as_percent_of_their_mean_size": 20.7}, "RPBE against r²SCAN+rVV10": {"on_each_member's_sign": {"agree": 2, "disagree": 0}, "on_each_pair's_order": {"agree": 1, "disagree": 0}, "mean_difference": 0.0, "mean_absolute_difference_as_percent_of_the_mean_size": 11.9, "mean_absolute_difference_in_changes_between_members_as_percent_of_their_mean_size": 17.2}}}, {"quantity": "the saddle's energy from the gas, in eV", "methods_and_checks": ["Plane-wave PAW DFT on slabs in the DFT code, with no zero-point terms. A learned potential proposed the structures, r²SCAN+rVV10 converged them, and any other method is a single point on those. This sort of step missed our check against measurements. Against 3 measured activation energies of hydrides' and HCl's sticking on Si(001) and Ge(001), with zero-point terms added and the lowest of our mechanisms for each, r²SCAN+rVV10 was off by 0.33 eV on average (98% of their mean size), and too low in each. On the same structures the error was 0.26 eV (77%) in HSE06-D3(BJ), 0.21 eV (62%) in rev-vdW-DF2, 0.19 eV (57%) in RPBE. An apparent activation energy of sticking is only a rough measure of the saddle's energy from the gas. RPBE has no dispersion term, so can put a state that dispersion binds, as it does a large adsorbed molecule, far too high. The methods' agreement is therefore also counted without it."], "members": [{"member": "at neighbouring atoms of two dimers in one row (bare Ge and bare Ge)", "note": "In its lowest product a fragment is also bonded to a further atom of the surface, and other members may have missed such a form.", "r²SCAN+rVV10": -0.77, "HSE06-D3(BJ)": -0.7, "rev-vdW-DF2": -0.54, "RPBE": -0.21}, {"member": "at the two atoms of one dimer (bare Ge and bare Ge)", "note": "Its own record lists a doubt. In its lowest product a fragment is also bonded to a further atom of the surface, and other members may have missed such a form.", "r²SCAN+rVV10": -1.35, "HSE06-D3(BJ)": -1.31, "rev-vdW-DF2": -1.01, "RPBE": -0.69}], "agreement": {"margin": 0.03, "all methods but RPBE": {"on_each_member's_sign": {"agree": 2, "disagree": 0}, "on_each_pair's_order": {"agree": 1, "disagree": 0}}, "all methods": {"on_each_member's_sign": {"agree": 2, "disagree": 0}, "on_each_pair's_order": {"agree": 1, "disagree": 0}}, "HSE06-D3(BJ) against r²SCAN+rVV10": {"on_each_member's_sign": {"agree": 2, "disagree": 0}, "on_each_pair's_order": {"agree": 1, "disagree": 0}, "mean_difference": 0.055, "mean_absolute_difference_as_percent_of_the_mean_size": 5.2, "mean_absolute_difference_in_changes_between_members_as_percent_of_their_mean_size": 5.2}, "rev-vdW-DF2 against r²SCAN+rVV10": {"on_each_member's_sign": {"agree": 2, "disagree": 0}, "on_each_pair's_order": {"agree": 1, "disagree": 0}, "mean_difference": 0.285, "mean_absolute_difference_as_percent_of_the_mean_size": 26.9, "mean_absolute_difference_in_changes_between_members_as_percent_of_their_mean_size": 19.0}, "RPBE against r²SCAN+rVV10": {"on_each_member's_sign": {"agree": 2, "disagree": 0}, "on_each_pair's_order": {"agree": 1, "disagree": 0}, "mean_difference": 0.61, "mean_absolute_difference_as_percent_of_the_mean_size": 57.5, "mean_absolute_difference_in_changes_between_members_as_percent_of_their_mean_size": 17.2}}}, {"quantity": "the adsorption energy, in eV", "methods_and_checks": ["Plane-wave PAW DFT on slabs in the DFT code, with no zero-point terms. A learned potential proposed the structures, r²SCAN+rVV10 converged them, and any other method is a single point on those. This sort of step missed our check against measurements. Against 3 measured activation energies of hydrides' and HCl's sticking on Si(001) and Ge(001), with zero-point terms added and the lowest of our mechanisms for each, r²SCAN+rVV10 was off by 0.33 eV on average (98% of their mean size), and too low in each. On the same structures the error was 0.26 eV (77%) in HSE06-D3(BJ), 0.21 eV (62%) in rev-vdW-DF2, 0.19 eV (57%) in RPBE. An apparent activation energy of sticking is only a rough measure of the saddle's energy from the gas. RPBE has no dispersion term, so can put a state that dispersion binds, as it does a large adsorbed molecule, far too high. The methods' agreement is therefore also counted without it."], "members": [{"member": "at neighbouring atoms of two dimers in one row (bare Ge and bare Ge)", "note": "In its lowest product a fragment is also bonded to a further atom of the surface, and other members may have missed such a form.", "r²SCAN+rVV10": -1.48, "HSE06-D3(BJ)": -1.44, "rev-vdW-DF2": -1.18, "RPBE": -0.88}, {"member": "at the two atoms of one dimer (bare Ge and bare Ge)", "note": "Its own record lists a doubt. In its lowest product a fragment is also bonded to a further atom of the surface, and other members may have missed such a form.", "r²SCAN+rVV10": -1.48, "HSE06-D3(BJ)": -1.45, "rev-vdW-DF2": -1.18, "RPBE": -0.88}], "agreement": {"margin": 0.03, "all methods but RPBE": {"on_each_member's_sign": {"agree": 2, "disagree": 0}, "on_each_pair's_order": {"agree": 0, "disagree": 0, "too_close_to_tell": 1}}, "all methods": {"on_each_member's_sign": {"agree": 2, "disagree": 0}, "on_each_pair's_order": {"agree": 0, "disagree": 0, "too_close_to_tell": 1}}, "HSE06-D3(BJ) against r²SCAN+rVV10": {"on_each_member's_sign": {"agree": 2, "disagree": 0}, "on_each_pair's_order": {"agree": 0, "disagree": 0, "too_close_to_tell": 1}, "mean_difference": 0.035, "mean_absolute_difference_as_percent_of_the_mean_size": 2.4, "mean_absolute_difference_in_changes_between_members_as_percent_of_their_mean_size": null}, "rev-vdW-DF2 against r²SCAN+rVV10": {"on_each_member's_sign": {"agree": 2, "disagree": 0}, "on_each_pair's_order": {"agree": 0, "disagree": 0, "too_close_to_tell": 1}, "mean_difference": 0.3, "mean_absolute_difference_as_percent_of_the_mean_size": 20.3, "mean_absolute_difference_in_changes_between_members_as_percent_of_their_mean_size": null}, "RPBE against r²SCAN+rVV10": {"on_each_member's_sign": {"agree": 2, "disagree": 0}, "on_each_pair's_order": {"agree": 0, "disagree": 0, "too_close_to_tell": 1}, "mean_difference": 0.6, "mean_absolute_difference_as_percent_of_the_mean_size": 40.5, "mean_absolute_difference_in_changes_between_members_as_percent_of_their_mean_size": null}}}, {"quantity": "the reaction energy, in eV", "methods_and_checks": ["Plane-wave PAW DFT on slabs in the DFT code, with no zero-point terms. A learned potential proposed the structures, r²SCAN+rVV10 converged them, and any other method is a single point on those. This sort of step missed our check against measurements. Against 3 measured activation energies of hydrides' and HCl's sticking on Si(001) and Ge(001), with zero-point terms added and the lowest of our mechanisms for each, r²SCAN+rVV10 was off by 0.33 eV on average (98% of their mean size), and too low in each. On the same structures the error was 0.26 eV (77%) in HSE06-D3(BJ), 0.21 eV (62%) in rev-vdW-DF2, 0.19 eV (57%) in RPBE. An apparent activation energy of sticking is only a rough measure of the saddle's energy from the gas. RPBE has no dispersion term, so can put a state that dispersion binds, as it does a large adsorbed molecule, far too high. The methods' agreement is therefore also counted without it."], "members": [{"member": "at neighbouring atoms of two dimers in one row (bare Ge and bare Ge)", "note": "In its lowest product a fragment is also bonded to a further atom of the surface, and other members may have missed such a form.", "r²SCAN+rVV10": -1.77, "HSE06-D3(BJ)": -1.64, "rev-vdW-DF2": -1.45, "RPBE": -1.07}, {"member": "at the two atoms of one dimer (bare Ge and bare Ge)", "note": "Its own record lists a doubt. In its lowest product a fragment is also bonded to a further atom of the surface, and other members may have missed such a form.", "r²SCAN+rVV10": -1.68, "HSE06-D3(BJ)": -1.65, "rev-vdW-DF2": -1.35, "RPBE": -0.98}], "agreement": {"margin": 0.03, "all methods but RPBE": {"on_each_member's_sign": {"agree": 2, "disagree": 0}, "on_each_pair's_order": {"agree": 0, "disagree": 0, "too_close_to_tell": 1}}, "all methods": {"on_each_member's_sign": {"agree": 2, "disagree": 0}, "on_each_pair's_order": {"agree": 0, "disagree": 0, "too_close_to_tell": 1}}, "HSE06-D3(BJ) against r²SCAN+rVV10": {"on_each_member's_sign": {"agree": 2, "disagree": 0}, "on_each_pair's_order": {"agree": 0, "disagree": 0, "too_close_to_tell": 1}, "mean_difference": 0.08, "mean_absolute_difference_as_percent_of_the_mean_size": 4.6, "mean_absolute_difference_in_changes_between_members_as_percent_of_their_mean_size": 111.1}, "rev-vdW-DF2 against r²SCAN+rVV10": {"on_each_member's_sign": {"agree": 2, "disagree": 0}, "on_each_pair's_order": {"agree": 1, "disagree": 0}, "mean_difference": 0.325, "mean_absolute_difference_as_percent_of_the_mean_size": 18.8, "mean_absolute_difference_in_changes_between_members_as_percent_of_their_mean_size": 11.1}, "RPBE against r²SCAN+rVV10": {"on_each_member's_sign": {"agree": 2, "disagree": 0}, "on_each_pair's_order": {"agree": 1, "disagree": 0}, "mean_difference": 0.7, "mean_absolute_difference_as_percent_of_the_mean_size": 40.6, "mean_absolute_difference_in_changes_between_members_as_percent_of_their_mean_size": 0.0}}}]}